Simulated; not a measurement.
{"formula": "PdCuP", "space_group": "F-43m", "property": "band gap", "method": {"name": "HSE06, without phonons or spin–orbit coupling", "program": "dft", "known_error": "In our tests HSE06 closed several narrow gaps, of up to 0.3 eV, and an optical one of 0.75 eV. A zero can also be false where the real crystal has a lower symmetry."}, "values": {"band_gap_eV": 0.0}, "structure": {"cell": {"a": 5.583}, "sites": [["Pd", "4a", 0, 0, 0], ["Cu", "4b", 0.5, 0.5, 0.5], ["P", "4c", 0.25, 0.25, 0.25]], "relaxed_in": "r²SCAN", "starting_structure": "a calculated one from the Alexandria database"}, "ground_state": {"method": "r²SCAN", "program": "dft", "energy_above_hull_meV_per_atom": 101, "band_gap_eV": 0.0, "magnetic_order": "none"}, "run_times": {"this_property": ["HSE06 single point with band energies (3 atoms, 7×7×7 k-mesh, bands at 5 k-points): 9 s on 16 vCPUs (AMD EPYC)."]}}